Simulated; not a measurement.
{"formula": "TlAsSe2", "space_group": "P2_1/c", "property": "relaxed structure and ground state", "method": {"name": "PBE0", "program": "dft", "in_general": "The crystal is relaxed with density functional theory in a plane-wave PAW code, using PBE0, a hybrid functional with a quarter of exact exchange, with spin. DFT starts from a learned potential's guess (PET-MAD or PET-OMat) where that lies near the starting structure, and from the starting structure too where the guess goes far. A few collinear magnetic orders are tried wherever a moment survives, and the relaxation keeps the starting symmetry unless such an order lowers it. All this is at 0 K, for perfectly ordered crystals, without zero-point energy, spin–orbit coupling, a Hubbard U or long-range dispersion forces. Here r²SCAN relaxes each crystal first and searches its magnetic orders. PBE0 then relaxes it again on a coarser k-mesh, and its energy is corrected to the usual mesh by the change that r²SCAN shows between the two. In HSE06, where we tested it, that leaves an error of about 2 meV per atom in an insulator, and up to 20 in a metal. Where both functionals give a crystal no moments and a gap of over 0.15 eV, and r²SCAN shows that the coarser mesh displaces its structure, that is corrected in the same way.", "caveats": ["Here k is in the reciprocal axes of the conventional cell. PBE0 is meant for wide gaps. In our tests, those that it put under 5 eV were 0.5 eV too wide on average, though ZnO's and AgCl's were a little too narrow.", "Spin–orbit coupling, which is left out, may narrow this gap. In our tests on 202 insulators with thallium, pooled over methods from PBE and r²SCAN to hybrids and G₀W₀, it took 0.15 eV off the gap in the median, and up to 1.0."]}, "structure": {"cell": {"a": 6.461, "b": 24.163, "c": 12.956, "beta": 103.77}, "sites": [["Tl", "4e", 0.0915, 0.1789, 0.2836], ["Tl", "4e", 0.2622, 0.5452, 0.5914], ["Tl", "4e", 0.1452, 0.0797, 0.6477], ["Tl", "4e", 0.3239, 0.1624, 0.9913], ["As", "4e", 0.1798, 0.7164, -0.0172], ["As", "4e", 0.3119, 0.6889, 0.7246], ["As", "4e", 0.2855, 0.572, 0.3037], ["As", "4e", 0.4697, 0.058, 0.416], ["Se", "4e", -0.0434, 0.6923, 0.7402], ["Se", "4e", 0.1169, 0.6886, 0.457], ["Se", "4e", 0.3401, 0.0693, 0.1866], ["Se", "4e", 0.1752, 0.5599, 0.1105], ["Se", "4e", 0.2105, 0.0155, 0.8665], ["Se", "4e", 0.3726, 0.5371, 0.8879], ["Se", "4e", 0.505, 0.2016, 0.5882], ["Se", "4e", 0.379, 0.7172, 0.1723]], "relaxed_in": "PBE0", "starting_structure": "a measured one from the Crystallography Open Database", "before_relaxation": {"space_group": "P2_1/c", "cell": {"a": 6.243, "b": 23.633, "c": 12.356, "beta": 106.66}, "sites": [["Tl", "4e", 0.0498, 0.1782, 0.2779], ["Tl", "4e", 0.1452, 0.5642, 0.6038], ["Tl", "4e", 0.152, 0.0743, 0.6166], ["Tl", "4e", 0.3366, 0.1716, 0.9951], ["As", "4e", 0.2152, 0.7027, 0.0051], ["As", "4e", 0.3765, 0.6894, 0.7474], ["As", "4e", 0.4101, 0.554, 0.3598], ["As", "4e", 0.4202, 0.0562, 0.3914], ["Se", "4e", 0.0105, 0.6903, 0.7627], ["Se", "4e", 0.1473, 0.6957, 0.4812], ["Se", "4e", 0.2256, 0.065, 0.1639], ["Se", "4e", 0.2292, 0.5674, 0.1479], ["Se", "4e", 0.3398, 0.0442, 0.8714], ["Se", "4e", 0.345, 0.5416, 0.885], ["Se", "4e", 0.4364, 0.1938, 0.5487], ["Se", "4e", 0.4432, 0.7148, 0.2196]]}}, "values": {"volume_Å3_per_atom": 30.69, "density_g_per_cm3": 5.91, "formation_energy_eV_per_atom": -0.269, "band_gap_eV": 2.43, "least_direct_gap_eV": 2.45, "magnetic_order": "none"}, "measured": ["The calculation began from the structure of COD 8100311 (Wacker and Kutoglu, Zeitschrift für Kristallographie - New Crystal Structures, 2003, doi:10.1524/ncrs.2003.218.1.7)."], "notes_on_the_results": {"notes": ["Relaxed TlAsSe₂: space group P2_1/c, 64 atoms in the primitive cell, 30.69 Å³ per atom, 5.91 g/cm³", "Neighbours: Tl1 has 5 Se at 3.10 to 3.48 Å [1 more Se at 3.77 Å]. Tl2 has 4 Se at 3.02 to 3.40 Å [TlSe₄, all to one side, with angles of 71 to 149°; 1 more Se at 3.74 Å]. Tl3 has 6 Se at 3.17 to 3.52 Å [1 more Se at 3.94 Å]. Tl4 has 5 Se at 3.14 to 3.61 Å [1 more Se at 3.90 Å]. As1 and As2 have 3 Se at 2.34 to 2.49 Å [AsSe₃ trigonal pyramid]. As3 has 3 Se (1 at 2.36, 1 at 2.39 and 1 at 2.45 Å) [AsSe₃ trigonal pyramid]. As4 has 3 Se (1 at 2.39, 1 at 2.40 and 1 at 2.55 Å) [AsSe₃ trigonal pyramid]. Se1 and Se3 have 1 As at 2.35 to 2.39 Å and 3 Tl at 3.02 to 3.48 Å. Se2 has 1 As at 2.34 Å and 3 Tl (1 at 3.10, 1 at 3.14 and 1 at 3.57 Å). Se4, Se6 and Se8 have 2 As at 2.39 to 2.55 Å (91 to 101° apart) and 2 Tl at 3.35 to 3.52 Å. Se5 has 1 As at 2.36 Å and 4 Tl at 3.17 to 3.40 Å. Se7 has 2 As at 2.45 Å (98° apart) and 1 Tl at 3.61 Å. The shortest Tl–As distance is 3.54 Å.", "DFT ends in this structure both from the starting structure and from a learned potential's guess. Those two relaxations were in r²SCAN, from whose result PBE0 went on.", "Formation energy: −0.269 eV per atom, from hcp Tl (space group P6_3/mmc), grey As (space group R-3m) and trigonal Se (space group P3_121).", "Magnetism: no moments.", "r²SCAN had relaxed the crystal to 29.04 Å³ per atom. On PBE0's coarser k-mesh, r²SCAN has false forces of up to 0.22 eV/Å and a false stress of up to 0.30 GPa, which couldn't be corrected for. So the structure is less sure than usual.", "Band gap (PBE0): 2.43 eV, indirect, from a point near k = (0.5, 0, −0.17) to a point near k = (0.38, 0, −0.36). At their nearest, the two edges' k-points lie 0.17 Å⁻¹ apart. The least direct gap is 2.45 eV, at a point near k = (0.47, 0, −0.11). Spin–orbit coupling, which is left out, may narrow this gap. In our tests on 202 insulators with thallium, pooled over methods from PBE and r²SCAN to hybrids and G₀W₀, it took 0.15 eV off the gap in the median, and up to 1.0. On this structure r²SCAN's gap is 1.45 eV, and its least direct gap is 1.46 eV. Here k is in the reciprocal axes of the conventional cell. PBE0 is meant for wide gaps. In our tests, those that it put under 5 eV were 0.5 eV too wide on average, though ZnO's and AgCl's were a little too narrow."]}, "run_times": {"this_calculation": ["The learned potential PET-MAD, first guess at the structure, which DFT may not use (64 atoms): 17 s on 4 vCPUs (Intel Xeon).", "r²SCAN single point, 4 runs (64 atoms): from 50 s (8 k-points, spin-polarised) to 79 s (48 k-points) on 16 vCPUs (AMD EPYC), summing to 4.0 min.", "r²SCAN single point, 2 runs (64 atoms, 2 k-points): 1.7 to 2.5 min each on 4 vCPUs (Intel Xeon).", "r²SCAN relaxation, 6 runs (64 atoms): from 59 s (2 k-points, 10 steps) to 7.5 min (48 k-points, 16 steps) on 16 vCPUs, summing to 20 min.", "PBE0 relaxation, 2 runs (64 atoms, 2 k-points): 10 min (11 steps) and 15 min (15 steps) on 32 vCPUs (Intel Xeon).", "PBE0 single point (64 atoms, 2 k-points): 4.1 min on 32 vCPUs (Intel Xeon).", "r²SCAN single point with band energies, 3 runs (64 atoms, 8 k-points): from 3.0 min (bands at 53 k-points) to 7.0 min (bands at 67 k-points) on 16 vCPUs, summing to 16 min.", "PBE0 single point with band energies (64 atoms, 6 k-points, bands at 3 k-points): 14 min on 32 vCPUs (Intel Xeon).", "Together these used 34 vCPU-hours."]}}